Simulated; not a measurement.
{"formula": "Nb2V4Co3C3", "space_group": "C2/c", "property": "plasma frequency and Fermi velocity", "method": {"name": "r²SCAN", "program": "The DFT code and BoltzTraP2 26.3.1", "known_error": "In our tests on 28 metals, its plasma frequencies missed the measured ones by 13% in the median and were mostly too high, most of all in the magnets Fe and FeSn, at 1.7 and 2.6 times the measured."}, "notes": ["BoltzTraP2 interpolated the bands from 1587 irreducible k-points. The sums over the Fermi surface are at 300 K, without spin–orbit coupling. The plasma frequency is Drude's, unscreened. All electrons are taken to have one mean free path λ, which isn't calculated. Correlations that make electrons heavier are left out.", "These are the figures of the magnetic order that is given, and can change much with that order.", "The remaining notes are on the crystal's structure and ground state.", "r²SCAN puts the magnetic metals Cr, Fe and Co too low in energy beside many of their compounds, so one that has been made can seem unstable, most of all where that element is among its competing phases.", "r²SCAN can give a metal moments that are too large, or that the real one lacks, and can choose the wrong order."], "structure": {"cell": {"a": 8.843, "b": 5.022, "c": 12.751, "beta": 103.57}, "sites": [["Nb", "8f", 0.0422, 0.0818, 0.8812], ["V", "8f", 0.1107, 0.4098, 0.0855], ["V", "8f", 0.2236, 0.4184, 0.4144], ["Co", "4e", 0, 0.4194, 0.25], ["Co", "8f", 0.2492, 0.1618, 0.2505], ["C", "4c", 0.25, 0.25, 0], ["C", "8f", 0.0836, 0.2496, 0.5005]], "relaxed_in": "r²SCAN", "starting_structure": "a calculated one from the Open Quantum Materials Database"}, "values": {"plasma_frequency_eV": 2.32, "rms_fermi_velocity_1e5_m_per_s": 2.03, "resistivity_times_mean_free_path_1e-16_ohm_m2": 20.1, "lowest_plasma_frequency_eV": 2.0, "highest_plasma_frequency_eV": 2.62, "resistivity_times_mean_free_path_along_best_axis_1e-16_ohm_m2": 16.5, "resistivity_times_mean_free_path_along_worst_axis_1e-16_ohm_m2": 25.9, "spin_polarisation_of_current_percent": 1}, "ground_state": {"method": "r²SCAN", "program": "dft", "energy_above_hull_meV_per_atom": 46, "magnetic_order": "ferrimagnetic"}, "notes_on_the_results": {"notes": ["The plasma frequency is 2.62 eV at 3° from a, 2.30 along b and 2.00 at 3° from the normal to the ab plane, with a root mean square of 2.32.", "The resistivity times λ is 16.5 × 10⁻¹⁶ Ω m² at 2° from a, 20.0 along b and 25.9 at 2° from the normal to the ab plane, with a harmonic mean of 20.1.", "The mean plasma frequency is 1.65 eV for the majority spin and 1.63 eV for the minority spin, which add in squares. In these sums the two spins have 0.28 and 0.29 states per eV and atom, with root-mean-square velocities of 2.07 and 1.99 × 10⁵ m/s. With one relaxation time, the current's spin polarisation is 1%, in favour of the majority spin."]}, "run_times": {"this_property": ["r²SCAN single point with band energies, 12 runs (24 atoms, 363 k-points, spin-polarised): from 47 s (bands at 82 k-points) to 4.1 min (bands at 317 k-points) on 16 vCPUs, summing to 34 min.", "BoltzTraP2, band interpolation and Boltzmann transport, 4 runs (24 atoms): from 5 s (22 bands, 82 irreducible k-points) to 15 s (25 bands, 1,587 irreducible k-points) on 4 vCPUs (Intel Xeon), summing to 33 s.", "Together these used 9.1 vCPU-hours."]}}